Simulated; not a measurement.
{"material": "amorphous SiO₂/largely crystalline HfO₂ with an oxide layer of 75% Ta and 25% In", "family": "dipole layers between amorphous silica and largely crystalline hafnia", "design": {"dopant": "In", "codopant": "Ta", "share": 75}, "added_cations_1e14_per_cm2": {"In": 1.81, "Ta": 5.44}, "method": "Learned potentials made this structure. NEP89 quenched the two films, and PET-MAD relaxed them, and then, with every mass set to 25 u, melted the middle of the stack at 5000 K, held it at 3200 K for 4.5 ps, cooled it to 1400 K in 9 ps and then to 100 K, and relaxed it. r²SCAN at 500 eV (PAW, Γ point, dipole correction) then relaxed it for up to 12 steps, towards 0.12 eV/Å. Atoms tagged 0 stayed where the potentials put them, and those tagged 2 moved as one body. The undoped stacks' and crystalline oxides' values were calculated beforehand in the DFT code, with the same PAW files. A threshold shift is the vacuum step of a blank, which is the same stack with a layer of HfO₂, less this stack's.", "check_against_measurements": "This method missed its check: for six elements, differences between mean shifts were 0.32 V off, where 0.25 was allowed and predicting no change gives 0.44. That supports a large change's direction, and not its size. The other quantities are unchecked. No measured shift was compared for In.", "limits": "There is no silicon channel, gate metal or fixed charge, and the layer was put at the interface by hand. The potentials have no explicit long-range electrostatics. PET-MAD's energies favour large dipoles more than r²SCAN's do, so it probably exaggerates differences between layers. The slab's free faces can set its gap. The melt's height is fixed by an assumed volume for each oxide, which the added thickness mostly repeats.", "note": "This is one small glass. Its step scatters from glass to glass by 0.6 to 1.2 V, depending on the layer, so only the mean of many is a prediction. A state's shares are as the DFT code divides it among the atoms, and another division would give other shares.", "zero_of_the_shifts": "The blank only adds HfO₂ to HfO₂, which should shift nothing, yet its vacuum step lies 0.26 ± 0.05 V from that of the stack with no layer, for an unknown cause. So the zero of these shifts is unsure by about that much, and those from the blank were mostly more negative than the measured ones. This layer's mean shift is negative from the blank and positive from the stack with no layer, so the calculation doesn't show which way it moves a threshold.", "threshold_shift_of_all_cells_V": {"mean": -0.148, "standard_error": 0.063, "cells": 125, "mean_from_the_stack_with_no_layer": 0.108}, "r2SCAN": {"vacuum_step_hafnia_less_silica_eV": -0.832, "slab_gap_eV": 3.236, "highest_filled_state_shares": {"Si": 0.0, "O": 0.95, "Hf": 0.05, "Ta": 0.0, "In": 0.0}, "lowest_empty_state_shares": {"Si": 0.01, "O": 0.4, "Hf": 0.03, "Ta": 0.42, "In": 0.14}, "threshold_shift_V": -0.773, "largest_force_left_eV_per_angstrom": 0.088, "dopants": {"In": {"effective_coordination_number": 4.44, "oxygen_bond_angstrom": 2.087, "share_of_its_oxygens_on_Si": 0.0, "share_of_its_oxygens_on_Hf": 0.56}, "Ta": {"effective_coordination_number": 4.84, "oxygen_bond_angstrom": 1.933, "share_of_its_oxygens_on_Si": 0.27, "share_of_its_oxygens_on_Hf": 0.32}}, "Si_O_Si_bridges": 44, "oxygens_on_one_Si": 8, "O_O_bonds": 0}, "structure_from_the_learned_potentials": {"cell_angstrom": [10.5, 10.5, 30.0], "elements": "Si Si O O Si O O Si O Si Si Si O O O O Si Si O O O O Si O O O O O Si O Si O O O O O Si O Si O Si O O O O O O O O O Si O Si Si Si Si O Si O O O O O Si Si O O O O O O Si O Hf O Hf O O O O O O O O O Hf O Hf Hf O O O O O O Hf Hf O Hf Hf O O O O O O Hf Hf O Hf Hf Hf O O Hf O Hf O O Hf O Hf O O Hf Hf O Hf O O O O O O Hf O O O O Hf O Hf O O O O Ta O O Ta O Ta O O O O In O Ta O O Ta O O Ta O O In O O", "tags": "01100001000110100010110101011010010101101011100000010111000111101101010122212111112121121221121211112112222111212221222222221211222111221122111111111111111111111111111111", "positions_angstrom": [[4.136, 7.156, 6.484], [6.278, 2.2, 11.826], [7.608, 2.086, 10.93], [8.192, 3.64, 8.802], [0.783, 10.255, 6.136], [3.46, 0.611, 9.168], [5.888, 6.121, 8.702], [4.271, 6.328, 11.698], [10.328, 5.417, 8.081], [1.398, 2.364, 6.629], [1.23, 7.497, 6.055], [7.429, 5.942, 12.033], [0.282, 7.676, 12.049], [1.045, 3.868, 6.205], [2.656, 2.819, 10.201], [9.166, 0.664, 9.001], [3.33, 0.616, 7.56], [4.938, 7.411, 9.099], [2.334, 6.859, 15.616], [4.761, 0.127, 7.021], [9.209, 1.62, 15.773], [4.102, 2.079, 14.173], [5.347, 4.935, 7.68], [3.052, 0.851, 11.895], [4.253, 4.158, 8.59], [10.04, 5.475, 19.144], [7.31, 9.97, 7.237], [1.299, 6.327, 10.064], [9.427, 8.13, 11.226], [4.71, 5.647, 6.365], [8.435, 3.353, 10.343], [0.608, 2.029, 8.01], [0.932, 1.259, 5.5], [1.039, 0.739, 10.248], [3.703, 7.352, 8.043], [3.789, 4.977, 11.015], [5.804, 9.42, 7.305], [5.223, 2.903, 10.816], [9.874, 5.146, 13.549], [8.168, 1.87, 6.855], [10.435, 1.585, 9.424], [9.794, 10.191, 6.732], [0.238, 0.715, 13.665], [5.588, 0.835, 12.353], [2.806, 6.727, 12.384], [0.265, 6.257, 5.612], [1.03, 7.616, 7.684], [5.348, 8.243, 6.237], [2.071, 10.156, 7.154], [5.714, 8.797, 8.809], [7.937, 3.423, 7.229], [9.98, 2.838, 10.37], [8.584, 0.428, 7.479], [2.576, 1.211, 10.402], [4.005, 3.69, 10.112], [1.317, 6.454, 11.693], [6.418, 3.913, 7.052], [10.377, 4.962, 6.518], [2.784, 7.264, 5.627], [4.5, 7.505, 10.628], [8.011, 7.35, 11.471], [7.919, 4.716, 11.066], [8.172, 0.777, 13.591], [0.256, 6.779, 8.849], [4.144, 0.806, 13.083], [9.246, 9.617, 11.864], [2.973, 2.084, 6.931], [9.719, 7.792, 9.633], [0.846, 8.879, 5.285], [0.506, 5.212, 12.372], [8.918, 4.305, 6.274], [9.42, 10.246, 13.37], [3.497, 0.286, 24.651], [10.117, 7.284, 23.188], [5.983, 2.034, 22.888], [8.388, 5.546, 20.431], [5.98, 5.533, 22.895], [4.547, 7.266, 21.073], [1.797, 1.973, 15.887], [3.078, 4.316, 16.248], [7.333, 4.918, 18.67], [0.005, 0.202, 17.361], [0.731, 9.032, 22.895], [1.71, 9.565, 15.589], [0.729, 5.534, 22.901], [0.57, 7.412, 19.235], [7.359, 0.162, 20.669], [2.204, 2.035, 24.28], [5.793, 0.376, 19.411], [8.745, 3.783, 24.656], [8.706, 2.039, 22.692], [4.456, 5.194, 18.806], [7.0, 9.969, 17.887], [3.459, 2.041, 22.696], [7.27, 3.756, 20.807], [10.116, 3.784, 23.185], [3.134, 2.078, 20.6], [4.606, 3.812, 21.016], [0.498, 3.702, 19.438], [8.408, 2.034, 20.632], [5.981, 9.033, 22.892], [9.83, 7.244, 21.04], [9.845, 3.665, 21.041], [3.457, 9.032, 22.699], [3.495, 3.783, 24.654], [8.703, 5.533, 22.699], [2.203, 5.532, 24.284], [3.33, 8.937, 20.552], [7.377, 7.259, 20.266], [8.429, 8.856, 20.671], [2.202, 9.032, 24.283], [0.675, 0.232, 19.422], [8.745, 0.286, 24.646], [8.744, 7.284, 24.658], [7.452, 9.032, 24.28], [5.612, 9.146, 15.741], [10.12, 0.284, 23.179], [6.304, 3.782, 24.705], [3.454, 5.533, 22.698], [7.454, 2.035, 24.276], [3.494, 7.283, 24.653], [4.869, 0.284, 23.181], [6.306, 0.286, 24.706], [1.054, 3.782, 24.712], [3.381, 5.663, 20.508], [7.452, 5.532, 24.283], [4.631, 0.24, 21.074], [0.458, 7.702, 15.479], [1.056, 0.285, 24.706], [1.054, 7.286, 24.715], [6.304, 7.284, 24.708], [9.667, 2.106, 19.004], [2.174, 0.274, 20.84], [2.065, 7.249, 20.715], [4.866, 3.783, 23.18], [8.706, 9.03, 22.697], [5.296, 3.082, 16.892], [5.262, 6.368, 16.596], [0.732, 2.035, 22.892], [4.866, 7.282, 23.182], [4.534, 1.975, 19.168], [5.787, 3.699, 19.26], [3.789, 8.179, 17.15], [9.913, 0.448, 21.062], [9.761, 9.105, 19.265], [1.866, 9.094, 19.04], [3.338, 6.067, 16.985], [10.328, 5.926, 14.852], [3.876, 9.97, 13.94], [3.802, 2.564, 16.002], [5.796, 6.065, 12.329], [0.552, 0.686, 15.58], [2.139, 6.035, 18.484], [9.695, 9.173, 14.596], [7.523, 7.4, 17.1], [4.984, 9.04, 19.082], [7.149, 5.419, 16.7], [7.095, 1.975, 18.881], [3.678, 9.549, 15.81], [6.721, 3.028, 13.165], [7.676, 3.792, 15.652], [5.932, 8.304, 17.368], [3.9, 0.654, 16.674], [2.072, 3.984, 20.618], [8.21, 2.613, 14.329], [8.323, 5.69, 13.363], [0.079, 7.547, 17.278], [8.476, 0.919, 17.567], [1.71, 2.039, 19.054], [9.672, 3.517, 13.648]]}, "structure_after_r2SCAN": {"cell_angstrom": [10.5, 10.5, 30.0], "elements": "Si Si O O Si O O Si O Si Si Si O O O O Si Si O O O O Si O O O O O Si O Si O O O O O Si O Si O Si O O O O O O O O O Si O Si Si Si Si O Si O O O O O Si Si O O O O O O Si O Hf O Hf O O O O O O O O O Hf O Hf Hf O O O O O O Hf Hf O Hf Hf O O O O O O Hf Hf O Hf Hf Hf O O Hf O Hf O O Hf O Hf O O Hf Hf O Hf O O O O O O Hf O O O O Hf O Hf O O O O Ta O O Ta O Ta O O O O In O Ta O O Ta O O Ta O O In O O", "tags": "01100001000110100010110101011010010101101011100000010111000111101101010122212111112121121221121211112112222111212221222222221211222111221122111111111111111111111111111111", "positions_angstrom": [[4.136, 7.156, 6.484], [6.222, 2.001, 11.735], [7.552, 1.925, 10.823], [8.192, 3.64, 8.802], [0.783, 10.255, 6.136], [3.46, 0.611, 9.168], [5.888, 6.121, 8.702], [4.224, 6.26, 11.694], [10.328, 5.417, 8.081], [1.398, 2.364, 6.629], [1.23, 7.497, 6.055], [7.346, 5.799, 12.033], [0.182, 7.512, 12.058], [1.045, 3.868, 6.205], [2.618, 2.783, 10.19], [9.166, 0.664, 9.001], [3.33, 0.616, 7.56], [4.938, 7.411, 9.099], [2.245, 6.472, 15.478], [4.761, 0.127, 7.021], [9.179, 1.337, 15.767], [4.112, 1.718, 14.13], [5.347, 4.935, 7.68], [2.99, 0.741, 11.865], [4.253, 4.158, 8.59], [9.893, 4.898, 19.061], [7.31, 9.97, 7.237], [1.285, 6.294, 10.053], [9.345, 7.978, 11.212], [4.71, 5.647, 6.365], [8.365, 3.243, 10.329], [0.608, 2.029, 8.01], [0.932, 1.259, 5.5], [1.013, 0.7, 10.221], [3.703, 7.352, 8.043], [3.785, 4.896, 11.018], [5.804, 9.42, 7.305], [5.178, 2.776, 10.766], [9.805, 4.887, 13.47], [8.168, 1.87, 6.855], [10.428, 1.579, 9.42], [9.794, 10.191, 6.732], [0.087, 0.44, 13.682], [5.54, 0.601, 12.177], [2.742, 6.632, 12.362], [0.265, 6.257, 5.612], [1.03, 7.616, 7.684], [5.348, 8.243, 6.237], [2.071, 10.156, 7.154], [5.714, 8.797, 8.809], [7.937, 3.423, 7.229], [9.933, 2.797, 10.389], [8.584, 0.428, 7.479], [2.545, 1.173, 10.391], [3.987, 3.627, 10.093], [1.256, 6.331, 11.683], [6.418, 3.913, 7.052], [10.377, 4.962, 6.518], [2.784, 7.264, 5.627], [4.477, 7.441, 10.626], [7.948, 7.166, 11.403], [7.751, 4.541, 11.08], [8.0, 0.437, 13.657], [0.256, 6.779, 8.849], [4.133, 0.516, 12.978], [9.126, 9.443, 11.856], [2.973, 2.084, 6.931], [9.684, 7.744, 9.617], [0.846, 8.879, 5.285], [0.454, 5.052, 12.309], [8.918, 4.305, 6.274], [9.279, 9.958, 13.401], [3.297, -0.313, 24.581], [9.916, 6.685, 23.117], [5.783, 1.435, 22.817], [8.222, 4.958, 20.386], [5.78, 4.934, 22.824], [4.359, 6.686, 20.993], [1.756, 1.556, 15.949], [3.059, 3.913, 16.072], [7.198, 4.331, 18.632], [-0.162, -0.326, 17.261], [0.531, 8.433, 22.825], [1.636, 9.189, 15.446], [0.529, 4.936, 22.83], [0.406, 6.834, 19.166], [7.169, -0.442, 20.564], [2.003, 1.436, 24.209], [5.605, -0.182, 19.317], [8.545, 3.184, 24.586], [8.506, 1.44, 22.622], [4.302, 4.644, 18.73], [6.792, 9.538, 17.693], [3.259, 1.442, 22.625], [7.082, 3.168, 20.761], [9.916, 3.185, 23.114], [2.94, 1.498, 20.528], [4.407, 3.221, 20.937], [0.298, 3.107, 19.369], [8.204, 1.443, 20.576], [5.781, 8.434, 22.822], [9.651, 6.65, 20.967], [9.657, 3.073, 20.97], [3.257, 8.433, 22.628], [3.294, 3.184, 24.584], [8.503, 4.934, 22.629], [2.002, 4.934, 24.214], [3.158, 8.356, 20.487], [7.205, 6.659, 20.238], [8.254, 8.264, 20.604], [2.002, 8.433, 24.212], [0.491, -0.364, 19.375], [8.545, -0.312, 24.576], [8.544, 6.685, 24.587], [7.251, 8.433, 24.21], [5.516, 8.58, 15.532], [9.919, -0.315, 23.109], [6.104, 3.184, 24.635], [3.254, 4.934, 22.627], [7.253, 1.436, 24.206], [3.294, 6.684, 24.582], [4.669, -0.314, 23.111], [6.106, -0.313, 24.635], [0.854, 3.183, 24.641], [3.211, 5.082, 20.427], [7.251, 4.934, 24.212], [4.438, -0.348, 20.98], [0.378, 7.341, 15.422], [0.856, -0.314, 24.635], [0.854, 6.687, 24.645], [6.103, 6.685, 24.638], [9.466, 1.511, 18.944], [1.972, -0.309, 20.792], [1.88, 6.655, 20.64], [4.666, 3.184, 23.11], [8.505, 8.431, 22.627], [5.207, 2.607, 16.904], [5.148, 5.91, 16.573], [0.531, 1.437, 22.822], [4.666, 6.683, 23.111], [4.322, 1.401, 19.078], [5.604, 3.137, 19.188], [3.674, 7.767, 16.994], [9.711, -0.152, 20.993], [9.592, 8.512, 19.191], [1.711, 8.522, 18.986], [3.211, 5.65, 16.873], [10.267, 5.552, 14.826], [3.851, 9.615, 13.722], [3.74, 2.128, 15.947], [5.73, 5.985, 12.358], [0.475, 0.303, 15.577], [2.026, 5.56, 18.354], [9.574, 8.841, 14.568], [7.404, 6.941, 17.1], [4.88, 8.455, 18.99], [7.024, 4.969, 16.724], [6.903, 1.418, 18.823], [3.625, 9.083, 15.576], [6.684, 2.748, 13.106], [7.573, 3.431, 15.573], [5.798, 7.85, 17.244], [3.889, 0.154, 16.465], [1.882, 3.42, 20.509], [8.172, 2.301, 14.27], [8.284, 5.522, 13.32], [-0.008, 7.067, 17.194], [8.311, 0.46, 17.45], [1.51, 1.441, 19.008], [9.569, 3.261, 13.502]]}, "run_times": ["melt and quench of 2 cells with the learned potential PET-MAD, 64 runs (170 atoms): 2,376 to 5,275 s each on 4 vCPUs (AMD EPYC, Intel Xeon).", "r²SCAN relaxation, 128 runs (170 atoms): 103 to 959 s each on 16 vCPUs (AMD EPYC, Intel Xeon).", "HSE06 single point, 4 runs (170 atoms): 453 to 756 s each on 16 vCPUs (AMD EPYC, Intel Xeon)."]}